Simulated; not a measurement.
{"formula": "Pd6Sn2Sb", "space_group": "P-62m", "property": "Mössbauer parameters", "of": {"nucleus": "121Sb"}, "method": {"name": "r²SCAN", "program": "dft", "known_error": "In our tests its isomer shifts missed 16 measured ones by 0.5 mm/s on average, and its quadrupole couplings missed 83 measured ones of various elements, three of them Sb's, by 10% in the median."}, "notes": ["The parameters are for atoms at rest. Velocities are for the γ ray of 37.13 keV. The coupling is eQVzz, for the ground level's tabulated quadrupole moment Q of −543 mb (Stone, IAEA, INDC(NDS)-0833, 2021).", "The isomer shift is against InSb, from the density at the nucleus by a straight line that is fitted to the measured shifts of 16 sites. In our tests that line put InSb itself at +0.47 mm/s, and not at zero. How well it ranks similar crystals hasn't been tested.", "Spin–orbit coupling is left out, which can move the gradients at and beside Sn and Sb. In our tests it moved some heavy elements' by next to nothing, and Bi's in Bi₂Se₃ by over half."], "values": {"sites": {"Sb": {"isomer_shift_mm_per_s": 1.41, "quadrupole_coupling_mm_per_s": -4.95, "Vzz_1e21_V_per_m2": 11.3, "asymmetry": 0, "Vzz_axis": "along c"}}}, "structure": {"cell": {"a": 7.359, "c": 3.292}, "sites": [["Pd", "3f", 0.2886, 0, 0], ["Pd", "3g", 0.6241, 0, 0.5], ["Sn", "2c", "1/3", "2/3", 0], ["Sb", "1b", 0, 0, 0.5]], "relaxed_in": "r²SCAN", "starting_structure": "a calculated one from the Alexandria database"}, "ground_state": {"method": "r²SCAN", "program": "dft", "energy_above_hull_meV_per_atom": 0, "magnetic_order": "none"}, "notes_on_the_results": {"notes": ["By Löwdin's projections, Sb's valence shell holds 1.56 s and 3.35 p electrons, of which the p orbital along the axis of Vzz holds 1.02 electrons, and the two across it 1.16 each on average. These counts move charge from anions to cations, so they compare only between sites with like neighbours, and to about 0.03 electron. In our tests an imbalance of under 0.2 electron followed the gradient poorly. In a few test crystals an s electron was worth about −19 mm/s of shift, and a p electron +1."]}, "run_times": {"this_property": ["r²SCAN single point with electric field gradients (9 atoms, 3,025 k-points): 21 s on 16 vCPUs (AMD EPYC).", "r²SCAN single point with electric field gradients (9 atoms, 1,539 k-points): 43 s on 4 vCPUs (AMD EPYC).", "r²SCAN single point (9 atoms, 735 k-points): 40 s on 4 vCPUs (AMD EPYC).", "Together these used 11 vCPU-minutes."]}}